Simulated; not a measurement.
{"material": "amorphous In₇₃Ga₂₇ oxide", "nominal_atomic_percent": {"Ga": 10.8, "In": 29.2, "O": 60.0}, "how_its_cells_were_made": "The learned potential PET-MAD-S 1.6 cooled 6 melts of about 100 atoms (starting temperature 3300 to 3700 K) at 76 to 250 K/ps, with its pressure corrected to DFT's, to 45% of their starting temperature, and then to 300 K in a few ps. VASP, in r²SCAN+rVV10 without spin, then relaxed each glass's atoms and volume at 0 K. Springs kept the hot anions from pairing. So fast a quench leaves more disorder than a real glass has, and the composition may really crystallise or unmix.", "cell": "Number 5 of 6. One cell's values scatter about the glass's.", "atoms_in_the_cell": {"Ga": 11, "In": 29, "O": 60}, "structure": {"method": "A learned potential's quench, last relaxed in r²SCAN+rVV10 by our DFT code.", "cubic_cell_side_angstrom": 10.847, "positions_angstrom": {"Ga": [[1.67, 9.9, 1.95], [6.06, 2.3, 5.83], [10.4, 2.72, 2.93], [4.99, 10.79, 4.56], [8.25, 0.5, 10.66], [5.46, 2.58, 0.93], [4.1, 5.32, 3.04], [1.5, 4.29, 4.67], [8.96, 3.49, 5.78], [0.84, 3.62, 7.78], [5.53, 7.99, 4.32]], "In": [[4.01, 4.76, 6.47], [3.0, 2.13, 2.69], [9.84, 8.0, 0.63], [1.71, 6.78, 8.89], [3.23, 10.08, 9.9], [8.69, 3.98, 0.65], [8.61, 9.08, 5.66], [6.8, 3.62, 3.31], [0.28, 0.37, 4.49], [3.32, 4.28, 10.13], [5.96, 10.58, 8.19], [3.04, 1.45, 6.5], [9.17, 6.22, 3.54], [6.84, 6.83, 1.37], [8.93, 1.31, 7.9], [6.95, 6.03, 6.3], [3.55, 7.31, 0.75], [5.68, 6.97, 9.38], [1.33, 7.61, 3.77], [8.02, 0.58, 3.25], [3.92, 8.32, 6.96], [5.47, 10.14, 1.3], [0.75, 1.63, 10.69], [0.96, 4.98, 1.35], [9.3, 5.8, 9.22], [1.13, 9.89, 7.67], [10.62, 6.81, 6.44], [8.8, 8.65, 8.67], [6.46, 3.34, 8.71]], "O": [[2.49, 3.53, 1.19], [10.53, 3.11, 1.13], [1.38, 6.07, 5.26], [10.59, 7.61, 9.48], [0.18, 5.36, 7.99], [2.05, 5.95, 10.75], [7.82, 5.14, 2.3], [5.67, 0.46, 6.25], [1.08, 0.64, 6.38], [7.27, 2.65, 1.33], [10.16, 7.77, 4.58], [1.59, 2.99, 9.32], [6.01, 5.27, 8.02], [7.61, 2.66, 6.84], [1.58, 9.71, 3.81], [1.7, 0.81, 1.5], [9.98, 5.7, 0.48], [2.01, 3.47, 6.37], [0.06, 4.83, 3.27], [6.37, 1.65, 4.08], [4.22, 9.1, 5.03], [3.12, 5.3, 8.27], [7.26, 7.67, 4.99], [9.06, 0.07, 5.0], [4.68, 2.79, 7.05], [1.85, 7.98, 7.13], [8.02, 10.24, 7.52], [10.18, 2.78, 7.01], [3.43, 8.01, 9.44], [8.86, 2.92, 4.02], [7.72, 6.97, 10.15], [8.93, 9.63, 10.43], [3.35, 4.31, 4.36], [3.59, 1.14, 4.49], [1.26, 10.6, 9.65], [4.97, 3.85, 2.28], [4.88, 5.74, 0.07], [8.59, 6.92, 7.47], [8.53, 7.75, 2.21], [7.19, 1.28, 9.21], [4.95, 2.98, 10.09], [8.96, 5.29, 5.5], [7.43, 0.06, 1.35], [9.69, 1.4, 9.88], [5.37, 6.69, 3.01], [3.28, 9.37, 1.19], [0.72, 8.3, 1.72], [5.83, 8.46, 7.92], [5.57, 8.21, 0.55], [2.64, 6.39, 2.51], [6.21, 4.22, 5.23], [1.12, 2.51, 3.92], [8.31, 4.0, 9.47], [4.81, 6.65, 5.87], [6.06, 9.76, 3.41], [4.61, 1.18, 1.72], [3.37, 10.45, 7.68], [10.24, 8.93, 7.03], [5.13, 10.71, 10.08], [10.06, 0.87, 2.7]]}}, "density": {"method": "The volume that VASP's r²SCAN+rVV10 gave after the learned potential's quench.", "known_error": "It was 4% from the measured density (root mean square) in 45 oxide glasses and dense films.", "g_per_cm3": 6.58}, "thermal_conductivity": {"method": "Calculated by the harmonic theory of Allen and Feldman, in r²SCAN+rVV10 without spin, by our plane-wave PAW DFT code. That relaxed the cell's atoms again at its volume, to 0.003 eV/Å, and found its force constants by perturbation theory, at 500 eV and Γ. They were interpolated to 4×4×4 wavevectors, with the long-ranged forces of the Born charges. A mode's diffusivity sums its couplings to the others by the heat flux, and we gave that sum's delta function a Gaussian's standard deviation of 1 meV, which is four spacings of the lower half of the modes. The modes have Bose–Einstein statistics, and the structure is frozen at every temperature. Anharmonicity, the long free paths of sound waves, any electrons' heat and a film's interfaces are left out.", "known_error": "It usually reads low, and it failed its check on films. For about 55 bulk oxide glasses at room temperature, it gave a median 0.8 of the measured value, and 0.65 to 1.1 for eight in ten. About a quarter of those were measured as diffusivities, which we multiplied by our own heat capacities. For 19 oxide and nitride films the median was 0.8 too, but that range was 0.5 to 1.6, and it predicted the changes between one laboratory's films no better than assuming none. In–Zn and In–Ga–Zn oxides read 0.45 to 0.75, and no oxide of Hf or Zr could be checked. Other temperatures are nearly unchecked, and the cold values can be much lower still, as Si₃N₄'s was at 100 K.", "at_300_k_w_per_m_k": 0.811, "along_x_y_and_z_at_300_k_w_per_m_k": [0.792, 0.798, 0.843], "by_temperature_w_per_m_k": {"100 K": 0.461, "150 K": 0.602, "200 K": 0.699, "250 K": 0.765, "300 K": 0.811, "400 K": 0.865, "500 K": 0.895, "600 K": 0.912}}, "dielectric_response": {"method": "Perturbation theory in r²SCAN+rVV10 by our DFT code, on a shifted 2×2×2 mesh, with the ions' part from the harmonic modes at Γ. One soft mode can dominate that part in a cell.", "known_error": "These weren't themselves checked against measurements. In 356 oxide cells both constants were a median 2% above those of a method in VASP, whose static constant erred by about 25% against measured oxides. That one was 1.6 to 1.8 times too high for five of nine films with much La or Zr, and only 0.4 to 0.6 of the four highest measured constants, those of Nb₂O₅, SrTa₂O₆, LaLuO₃ and a bismuth borate.", "electronic_dielectric_constant": 4.37, "static_dielectric_constant": 17.4, "mean_born_charges_e": {"Ga": 2.96, "In": 3.26, "O": -2.12}}, "notes_on_the_results": {"remarks": ["3 of the 6 melts showed Bragg peaks at first, and ended amorphous only when cooled again, faster."]}, "run_times": ["r²SCAN+rVV10 relaxation, perturbation theory with a field and Allen–Feldman sums in our DFT code (100 atoms): 868 s on 16 vCPUs (AMD EPYC)."]}